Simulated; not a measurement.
{"formula": "Zn2TeS", "space_group": "Cm", "property": "point defect", "of": {"defect": "S on Te's site", "site": ["Te", "2a", 0.6692, 0, 0.5256]}, "method": {"name": "r²SCAN supercell at one k-point, searched from several starting structures in PBEsol, corrected for its size, and set against HSE06's band edges", "program": "VASP 6.6.1, with our DFT code for the band edges and the permittivity, and pydefect 0.10.1 for the correction"}, "notes": ["An electron that might trap itself beside it wasn't sought. Only the nearest neighbours are listed, so longer bonds may be left out.", "The remaining notes are on the crystal's structure and ground state.", "The gap in r²SCAN is typically 20 to 30% too narrow, by our tests."], "caution": "Some of these results are doubtful; see the notes after them.", "structure": {"cell": {"a": 13.464, "b": 4.078, "c": 7.037, "beta": 100.39}, "sites": [["Zn", "2a", 0, 0, 0], ["Zn", "2a", 0.2278, 0, 0.748], ["Zn", "2a", 0.4718, 0, 0.4433], ["Zn", "2a", 0.7437, 0, 0.2031], ["Te", "2a", 0.4256, 0, 0.7915], ["Te", "2a", 0.6692, 0, 0.5256], ["S", "2a", 0.1784, 0, 0.0482], ["S", "2a", 0.921, 0, 0.275]], "relaxed_in": "r²SCAN", "starting_structure": "a calculated one from the Alexandria database"}, "values": {"host_band_gap_eV": 2.1, "stable_charges": [0], "transition_levels": [], "formation_energy_with_fermi_level_at_valence_band_top_eV": {"0": 0.22}, "formation_energy_with_fermi_level_in_mid_gap_eV": 0.22, "growth_for_these_energies": {"favours_the_defect": "most", "chemical_potentials_from_elements_at_0_K_eV": {"S": -1.96, "Te": -1.14}, "in_equilibrium_with": ["the phases into which the crystal would decompose, in its place", "solid ZnS from the Materials Project", "solid ZnTe from the Materials Project"]}}, "ground_state": {"method": "r²SCAN", "program": "our DFT code", "energy_above_hull_meV_per_atom": 50, "magnetic_order": "none"}, "notes_on_the_results": {"notes": ["Charges from +2 to −2 were calculated, in a supercell of 48 atoms whose images lie 10.7 Å apart. There, at one mean-value k-point, away from Γ, VASP relaxed 18 defect structures with PBEsol, and then, with r²SCAN, the best at each charge that the defect held. A relaxation stops, often at its first step in the second functional, once it is predicted to gain under 4 meV more in the first or 8 meV in the second, and that gain is counted. One that runs out of steps may have up to 50 meV left. The size correction (after Kumagai and Oba) uses a static permittivity of 9.8 to 10.2 by axis. Of two sites it is on the one that is lowest at a charge of 0, by 0.01 eV in PBEsol. Its other charges were started only there, and on another site its levels may differ.", "Aligned by the mean electrostatic potential, HSE06's valence-band top lies 0.29 eV below r²SCAN's, and its conduction-band bottom 0.19 eV above r²SCAN's, whose gap is 1.61 eV with the supercell's settings. These values leave out spin–orbit coupling, which narrows the ground state's gap by 0.10 eV. Unless it is said below, a deep level stays put while those edges move, so its depth changes by that edge's shift.", "The defect is neutral at every Fermi level, with no level in the gap.", "At a charge of 0, it has 4 Zn at 2.37 to 2.43 Å, where Te had 4 Zn at 2.60 to 2.64 Å.", "These energies put the crystal 50 meV per atom above its competing phases of other formulas, so it is taken as level with them, which narrows the chemical potentials' range or fixes them.", "With the Fermi level at the valence-band top, the formation energy is 2.81 eV at a charge of +2. By these runs that charge is never stable, and in a larger cell the defect may not keep it.", "No growth is in equilibrium with so unstable a crystal. Its own atoms' chemical potentials are on average 0.05 eV higher than those that are used, and one element's may be many times that, which would shift the formation energies, but not the levels."], "on_the_method": {"known_error": "This sort of defect wasn't checked systematically, but donors' levels deeper than 0.1 eV were 0.4 eV from measured ones on average, and anion vacancies' 0.6 eV; formation energies were 0.5 eV off for Schottky and Frenkel pairs, nearly all in halides, and a like calculation of neutral oxygen vacancies was 0.8 eV off."}}, "run_times": {"this_property": ["Our DFT code, r²SCAN single point (8 atoms, 60 k-points): 5 s on 4 vCPUs (Intel Xeon 6975P-C).", "Our DFT code, HSE06 single point with band energies (8 atoms, 64 k-points, bands at 1 k-point): 79 s on 16 vCPUs (AMD EPYC).", "Our DFT code, r²SCAN single point with band energies (8 atoms, 96 k-points, bands at 4 k-points): 18 s on 4 vCPUs (Intel Xeon Platinum 8488C).", "Our DFT code, r²SCAN DFPT Γ-point phonons, permittivity and Born charges with their ground state (8 atoms, 80 k-points, 640-point k-mesh for the density and further k-points of its own for the field's response): 95 s on 16 vCPUs (AMD EPYC).", "pydefect, finite-size charge corrections, 14 runs: 2 to 3 s each on 4 vCPUs (AMD EPYC), summing to 33 s.", "Its runs, timed or not, include those on the perfect crystal, and any on an element, but not those behind its hull of competing phases."]}}